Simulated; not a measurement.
{"formula": "V4WMn5", "space_group": "P4/mmm", "property": "magnetocrystalline anisotropy and orbital moments", "method": {"name": "r²SCAN with spin–orbit coupling, in the projected form, by second variation, summed by tetrahedra", "program": "dft", "known_error": "On 20 ferromagnetic metals in our tests, given their measured structures and orders, it had the measured easy direction for 16 and the anisotropy constant within a factor of two for 10, but another order can reverse its sign. r²SCAN has no unique form for spins that can tilt. On 60 random magnets with small cells, in the DFT code but with smearing, older PAW data and coarser k-meshes, the spin–orbit part in its multicollinear form, which we trust less, differed from the projected form's by a median of 21%, and had the other sign for 6. In the projected form, second variation came within 10% of self-consistent runs for 56 of the 58 of those that had both."}, "notes": ["With so heavy an element, second variation can be a third off a self-consistent result.", "The anisotropy is for 0 K, and includes the dipolar energy. We haven't tested the orbital moments against measurements.", "The remaining notes are on the crystal's structure and ground state.", "r²SCAN can give a metal moments that are too large, or that the real one lacks, and can choose the wrong order.", "r²SCAN's large moments on V made several metals' volumes over 5% too large in our tests."], "values": {"anisotropy_constant_MJ_per_m3": -0.88, "anisotropy_energy_meV_per_magnetic_atom": -0.081, "easy_plane_at_right_angles_to": "c", "direction_is_clear_of_the_k_point_error": true, "field_that_turns_it_out_of_the_plane_T": 10, "spin_magnetisation_T": 0.21, "orbital_moments_μB": {"spins along c": {"V1": -0.026, "V2": -0.025, "W": 0.007, "Mn1": 0.01, "Mn2": 0.025, "Mn3": 0.01}, "spins along [110]": {"V1": -0.03, "V2": -0.025, "W": 0.016, "Mn1": 0.009, "Mn2": 0.025, "Mn3": 0.01}}}, "structure": {"cell": {"a": 2.963, "c": 15.102}, "sites": [["V", "2g", 0, 0, 0.2021], ["V", "2g", 0, 0, 0.4007], ["W", "1a", 0, 0, 0], ["Mn", "1d", 0.5, 0.5, 0.5], ["Mn", "2h", 0.5, 0.5, 0.1062], ["Mn", "2h", 0.5, 0.5, 0.3027]], "relaxed_in": "r²SCAN", "starting_structure": "a calculated one from the Alexandria database"}, "ground_state": {"method": "r²SCAN", "program": "dft", "energy_above_hull_meV_per_atom": 61, "magnetic_order": "ferrimagnetic"}, "notes_on_the_results": {"notes": ["In the calculated order, spins are opposed in all of the Mn2–V1 pairs at 2.55 Å and in all of the Mn3–V2 pairs at 2.57 Å. An element's sites are numbered as they come in the structure. The real crystal's pattern can be another.", "Spin–orbit coupling is added to the collinear state by second variation. In r²SCAN the spin moments within atomic spheres are V1 −1.86, V2 −1.96, W −0.59, Mn1 2.65, Mn2 2.38, Mn3 2.65 μB. The magnetic atoms are taken to be those of V1, V2, Mn1, Mn2 and Mn3.", "The spins lie in the plane at right angles to c. Along c they cost 0.081 meV per magnetic atom more, so K = −0.88 MJ/m³, to within about 0.12 from the k-points and how they are summed.", "In meV per magnetic atom, the energy along [110] less that along c is made of −0.098 from spin–orbit coupling in second variation with smearing, +0.021 from removing the smearing and −0.005 from the dipolar fields between the atoms (without a sample's shape). Half the change in each element's spin–orbit energy is V +0.026, W −0.119, Mn +0.023. That splits what two elements cause together equally between them, and would add up to the first part if second order were exact.", "Orbital moments are means over a site's atoms, projected on orthogonalised (Löwdin) atomic orbitals, in second variation, and positive where parallel to the atom's spin.", "As a magnet it has no easy axis, and so no magnetic hardness.", "The dipolar part is summed over the spin density of the run without spin–orbit coupling. It leaves out each atom's field on itself, taking an atom to be all the points that lie nearest to it.", "In its projected form, r²SCAN sees the spin density only along the direction that is being tested, so a tilt of the spins away from that direction has no exchange field.", "The finest k-mesh has 13,689 points. The directions' energies are summed on it by tetrahedra, which have no smearing but converge more slowly with the k-mesh. The density, the spin and orbital moments and the elements' shares have a Gaussian smearing of 0.1 eV. The PAW data and the cutoff, of 528 eV, are the defaults of the DFT code."]}, "run_times": {"this_property": ["r²SCAN single point (10 atoms, 507 k-points, spin-polarised): 26 s on 4 vCPUs (Intel Xeon).", "NumPy and SciPy, dipolar sum over the spin density: 5 s on 4 vCPUs (Intel Xeon).", "r²SCAN single point with force-theorem magnetic anisotropy, continued from the converged state, 2 runs (10 atoms, 507 k-points, spin-polarised): 4.9 min (4,056-point k-mesh for the non-self-consistent bands) and 11 min (13,689-point k-mesh for the non-self-consistent bands) on 4 vCPUs (Intel Xeon).", "Together these used 66 vCPU-minutes."]}}